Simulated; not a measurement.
{"formula": "Fe2V3O8", "space_group": "Cmc2_1", "property": "refractive index and optical absorption", "method": {"name": "r²SCAN+U by independent particles, moved to HSE06's gap, without excitons, local fields, phonons or spin–orbit coupling", "program": "dft", "known_error": "We have no test on magnets, and in our tests on 54 other crystals with direct gaps over 1.2 eV, it missed the refractive index measured below the gap by 3% on average."}, "notes": ["HSE06 can hold up moments and open a false gap in a compound that is really a metal, as many with one d electron or a mixed valence are.", "The onsets share the error of HSE06's gap. In our tests on 44 magnetic insulators of 3d metals, HSE06 missed the measured gap, mostly an edge of absorption, by 0.7 eV on average, and was usually too wide.", "Coordinates of k are in the reciprocal axes of the conventional cell.", "The remaining notes are on the crystal's structure and ground state.", "In our tests on oxides, the gap in r²SCAN with a U missed measured ones by 0.5 eV on average, and was about as often too wide as too narrow.", "r²SCAN+U can choose the wrong magnetic order, or give one to a crystal that really has none.", "With a U, an order of the d orbitals can distort a crystal far more than it really does."], "caution": "Some of these results are doubtful; see the notes after them.", "structure": {"cell": {"a": 5.958, "b": 9.959, "c": 9.265}, "sites": [["Fe", "4a", 0, 0.1669, 0], ["Fe", "4a", 0, 0.172, 0.3951], ["V", "4a", 0, 0.3468, 0.7209], ["V", "8b", 0.2454, 0.4212, 0.2095], ["O", "4a", 0, 0.0125, 0.8426], ["O", "4a", 0, 0.1741, 0.6021], ["O", "4a", 0, 0.3302, 0.1176], ["O", "4a", 0, 0.494, 0.8291], ["O", "8b", 0.224, 0.2438, 0.8444], ["O", "8b", 0.2498, 0.0827, 0.1063]], "relaxed_in": "r²SCAN+U (U = 2.5 eV on Fe and 1 eV on V)", "starting_structure": "a calculated one from the Materials Project"}, "values": {"refractive_index_at_long_wavelengths": 2.56, "electronic_permittivity": 6.53, "refractive_index_at_589_nm": 2.81, "refractive_index_at_589_nm_by_polarisation": {"along a": 2.67, "along b": 3.28, "along c": 2.46}, "birefringence_at_long_wavelengths": 0.552, "birefringence_at_589_nm": 0.825, "abbe_number": null, "onset_of_direct_absorption_at_1_per_μm_eV": 1.73, "onset_above_band_gap_eV": 0.0, "onset_of_direct_absorption_at_10_per_μm_eV": 1.79, "direct_absorption_at_589_nm_per_μm": 12, "efficiency_of_an_ideal_solar_cell_0.5_μm_thick_by_direct_absorption_percent": 28.5}, "ground_state": {"method": "r²SCAN+U", "program": "dft", "energy_above_hull_meV_per_atom": 20, "magnetic_order": "antiferromagnetic"}, "notes_on_the_results": {"notes": ["Every transition is moved up by 0.99 eV, which makes the least direct gap 1.73 eV, as in HSE06. That is also its band gap, to within 0.02 eV.", "The transition across r²SCAN+U's least direct gap, at the zone-boundary point k = (0, 1, 0.5), is weak: its Kane energy 2|p|²/m is 0.09 eV, as a mean over polarisations (0.00 along a, 0.28 along b and 0.00 along c). No transition at that point up to 3.0 eV higher has a mean Kane energy of 1 eV. But absorption is strong just above that gap, so the transition across the least direct gap doesn't describe the edge.", "Some polarisation reaches 1 per μm at 1.73 eV, and at 2.01 eV all of them do, a spread of 0.29 eV. By axis, it is first reached at 1.75 eV along a, 1.73 eV along b and 2.01 eV along c.", "Up to 9 eV, the mean ε₂, smoothed by 0.1 eV, has peaks of 4.4 at 1.9 eV, 5.3 at 2.3 eV, 5.1 at 5.9 eV and 6.5 at 8.1 eV.", "Light of 589 nm lies above the direct gap, so the index there is the real part of a complex one, which we haven't tested and which can change fast with the wavelength. The mean index doesn't rise from 656 nm to 486, where it is 2.51 and 2.34, so it has no Abbe number.", "Sunlight (AM1.5G) offers 21.9 mA/cm² above the band gap of 1.72 eV, of which a film 500 nm thick on a mirror, with no reflection at its front, absorbs 21.7. With only the radiative loss of a perfect absorber with that gap, a film's efficiency would be 28.5%. That is as uncertain as the absorption near the edge.", "The shift exceeds the gap that it corrects, so the strength of the absorption near the edge is uncertain. Where that absorption is strong, the index is uncertain too, even at long wavelengths. In a magnet one shift for all transitions is crude, and those within an ion's own shell, which colour many such crystals, are missing.", "The remaining notes are on the crystal's structure and ground state.", "The crystal's relaxation began in space group P6_3mc with 26 atoms in the primitive cell, and didn't keep that symmetry."]}, "run_times": {"this_property": ["HSE06 single point with band energies (26 atoms, 32 k-points, bands at 2 k-points, spin-polarised): 2.8 min on 16 vCPUs (AMD EPYC).", "r²SCAN+U single point with independent-particle optics (26 atoms, 144 k-points, 72-point k-mesh for the optics, 235 bands, k·p interpolation between the k-points, spin-polarised): 2.1 min on 16 vCPUs (AMD EPYC).", "r²SCAN+U single point with independent-particle optics (26 atoms, 144 k-points, 1 k-point for the optics, 82 empty bands, spin-polarised): 2.7 min on 16 vCPUs (AMD EPYC).", "Together these used 2.0 vCPU-hours."]}}